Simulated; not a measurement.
{"step": "CHCHCCHCHC* + O* → CCHCHCCHC* + OH*", "face": "Ru(10-11)", "about": "Part of a network of reactions for the thermal atomic layer deposition of Ru on itself. The slab was cut from the crystal at rev-vdW-DF2's lattice (a = 2.711, c = 4.276 Å), and is 6.5 Å thick, with its lowest 50% of atoms held. In rev-vdW-DF2 its surface energy is 10% above that of the lowest face that was tried, (0001). In rev-vdW-DF2's tests of this slab with Cl, CO and an adatom, a finer k-mesh than the energies' moved an energy of adsorption by up to 0.02 eV (1.0%), a wider cell (where the site was the same) by 0.008 eV (0.4%), and more held layers by 0.09 eV (4.8%), where the percentages are of those energies' mean size.", "method": "Plane-wave PAW DFT in our DFT code. rev-vdW-DF2 made the structures and vibrations, from starts that learned potentials proposed, and r²SCAN+rVV10, optB88-vdW and RPBE are single points on those structures. optB88-vdW is close kin to rev-vdW-DF2, so their agreement shows little, and RPBE has no dispersion, so it binds large fragments too weakly. A star marks what is adsorbed. Each fragment is alone in its cell on a clean face, where a film that grows is crowded and rough. Energies are electronic, with no zero-point energy unless they say so. The slab is Ru56, with its lowest 28 atoms held, in a cell of 0.93 nm² by 22.5 Å, with a dipole correction. Its k-mesh is 2×2 shifted for structures and 3×3 for energies, which are extrapolated from a Gaussian smearing of 0.2 eV. Each energy had a search for lower electronic states. rev-vdW-DF2's also tested for a magnet, and the other methods have spin only where it found one. Wavenumbers are with the slab held still, so by the reduced mass the stretch of a bond to one of its atoms is too low, by up to about half where that atom is much the lighter. Reactants and products are each at their lowest found, and apart, from runs that aren't among those timed here. Atoms count as bonded within 1.22 times the sum of their covalent radii plus 0.1 Å, and hollows of different stacking aren't told apart.", "search": "The learned potential PET-MAD began 18 scans and 40 guesses with the bonds half made, and refined the lowest, which it also tried at 24 other places. Another learned potential climbed from 32 copies of the lowest tops. DFT tried 2 of the lowest paths, and a lower one may exist. Moves between sites and conformers are taken to be faster than the step. One calculator jumped between all these structures, which is the likely cause of any warning on its trajectory's energy.", "known_errors": ["Against 15 barriers of small molecules on Ru, Rh, Ir and NiAl, derived from measurements (three are those of functionals that match molecular beams, one of them RPBE), the mean absolute error was 0.41 eV (46% of the mean size) in rev-vdW-DF2, 0.50 (55%) in r²SCAN+rVV10, 0.35 (39%) in optB88-vdW and 0.16 (18%) in RPBE. On average rev-vdW-DF2 put the 7 from the gas 0.56 eV (77%) too low, the 5 splittings on the surface 0.29 eV (31%) too low and the 3 recombinations 0.28 eV (22%) too high. In rev-vdW-DF2, 29 differences between them of over 0.2 eV (0.87 on average) were 58% off, and 86% had the right sign. So rev-vdW-DF2 missed our pass mark (0.2 eV and 25%, with differences under 50% off and 85% right in sign). RPBE met it. Trends between faces are barely tested. No measured case had a halogen, a precursor or a large ligand, or was on Mo or a silicide.", "A random 162 steps were searched again on PET-MAD alone, about three times as hard and from another seed. In rev-vdW-DF2 its top was over 0.1 eV lower (about 14% of a typical barrier) in 24, and that much higher in 11. Only 10 of the lower ones were converged saddles that lead to the products, and those were at most 0.5 eV lower.", "As a test of the program alone, VASP made r²SCAN+rVV10 single points on the same structures for 1099 steps of smaller fragments without spin. Its barriers differed from our DFT code's by a mean 0.004 eV (0.6% of their mean size), and by at most 0.03."], "outcome": "The top is a saddle that was converged on DFT's forces, with a negative curvature along its mode. DFT relaxations from its two sides gave the structures before and after it. Those could stop at 0.05 eV/Å, so either may be a shelf and no true minimum.", "top_above_the_reactants_eV": {"rev-vdW-DF2": 1.51, "r²SCAN+rVV10": 1.61, "optB88-vdW": 1.5, "RPBE": 1.54, "range": "0.11 eV, 7% of their mean size (0.11 eV without RPBE)"}, "reaction_energy_eV": {"rev-vdW-DF2": 0.07, "r²SCAN+rVV10": -0.01, "optB88-vdW": 0.09, "RPBE": 0.11, "range": "0.12 eV, of values near zero (0.10 eV without RPBE)", "signs": "too near zero to tell"}, "rates": {"about": "By transition-state theory, at kT/h over the highest in free energy of the top and the two sides, with no tunnelling, diffusion or count of equivalent paths. Where two fragments meet, a constant is per site, and is to be multiplied by both coverages. The adsorbate's atoms vibrate harmonically on a rigid slab, with imaginary modes and those under 50 cm⁻¹ raised to that, which understates the entropy of what is loosely bound.", "°C": [200, 300, 400], "forward": {"rev-vdW-DF2_zero_point_change_to_the_top_eV": -0.13, "rev-vdW-DF2_prefactor_over_the_top_at_300_°C_per_s": "8.8e+12", "log10_rate_constant_per_s": {"rev-vdW-DF2": [-1.8, 0.8, 2.7], "r²SCAN+rVV10": [-2.9, -0.1, 1.9], "optB88-vdW": [-1.6, 0.9, 2.8], "RPBE": [-2.1, 0.6, 2.5], "range": [1.3, 1.0, 0.9], "range_without_RPBE": [1.3, 1.0, 0.9]}}, "backward": {"rev-vdW-DF2_zero_point_change_to_the_top_eV": -0.15, "rev-vdW-DF2_prefactor_over_the_top_at_300_°C_per_s": "4.5e+12", "log10_rate_constant_per_s": {"rev-vdW-DF2": [-1.2, 1.3, 3.0], "r²SCAN+rVV10": [-3.1, -0.3, 1.6], "optB88-vdW": [-0.8, 1.6, 3.2], "RPBE": [-1.0, 1.4, 3.1], "range": [2.3, 1.9, 1.6], "range_without_RPBE": [2.3, 1.9, 1.6]}}}, "in_rev-vdW-DF2": {"apart": {"CHCHCCHCHC*": "C to 4 Ru; C to 1 Ru (×3); C to 3 Ru (×2)", "O*": "O to 3 Ru", "CCHCHCCHC*": "C to 4 Ru (×2); C to 1 Ru (×3); C to 2 Ru", "OH*": "O to 3 Ru"}, "along_the_path": {"before": {"eV_against_the_top_on_the_structures_mesh": -1.22, "parting_C9–H10_Å": 1.11, "forming_H10–O11_Å": 3.52, "bonded": "C to 4 Ru; C to 1 Ru (×3); C to 2 Ru (×2); O to 3 Ru"}, "top": {"eV_against_the_top_on_the_structures_mesh": 0.0, "parting_C9–H10_Å": 1.38, "forming_H10–O11_Å": 1.33, "bonded": "C to 4 Ru; C to 1 Ru (×3); C to 2 Ru; C to 3 Ru; O to 2 Ru"}, "after": {"eV_against_the_top_on_the_structures_mesh": -0.65, "parting_C9–H10_Å": 2.27, "forming_H10–O11_Å": 0.99, "bonded": "C to 4 Ru; C to 1 Ru (×3); C to 2 Ru; C to 3 Ru; O to 2 Ru"}}, "at_the_top": {"bonds_to_the_slab_Å": {"C1–Ru(s)": [2.12, 2.14, 2.15, 2.18], "C2–Ru(s)": [2.2], "C4–Ru(s)": [2.44], "C6–Ru(s)": [2.03, 2.2], "C7–Ru(s)": [2.2], "C9–Ru(s)": [2.02, 2.16, 2.29], "O11–Ru(s)": [1.99, 2.0]}, "own_bonds_Å": {"C1–C2": 1.45, "C2–C4": 1.43, "C4–C6": 1.47, "C6–C7": 1.44, "C7–C9": 1.45, "C9–H10": 1.38}, "bader_charge_e": -1.93, "bader_charges_e": {"C1": -0.56, "C2": -0.07, "C4": -0.08, "C6": -0.26, "C7": -0.07, "C9": -0.55, "O11": -0.91}, "work_function_eV": {"clean": 5.2, "with_it": 4.67}, "d_band_centre_of_the_bonded_atoms_when_clean_eV": -1.38, "largest_move_of_a_slab_atom_Å": 0.17, "wavenumbers_cm-1": "1594i 170 210 271 301 324 331 353 420 430 444 470 486 511 543 569 703 792 828 869 965 985 1059 1095 1110 1154 1192 1271 1305 1339 3004 3012 3047", "structure_Å": "C1 0.00 0.00 0.93; C2 0.70 0.79 1.93; H3 1.50 0.39 2.56; C4 0.33 2.17 2.01; H5 0.93 2.84 2.65; C6 -1.01 2.55 1.54; C7 -1.93 3.52 2.07; H8 -1.71 4.10 2.98; C9 -3.10 3.79 1.26; H10 -4.41 4.10 1.54; O11 -5.74 4.06 1.44; Ru(s) 1.24 1.39 -0.12; Ru(s) 1.26 -1.34 -0.23; Ru(s) -1.46 1.28 0.03; Ru(s) -1.37 -1.37 0.08; Ru(s) -1.35 4.12 0.04; Ru(s) -3.62 2.71 -0.36; Ru(s) -3.60 5.44 -0.26; Ru(s) -6.24 5.47 0.11; Ru(s) -6.20 2.68 0.09"}}, "run_times": ["a search for a fragment's poses with the learned potential PET-MAD (66 atoms): 959 s on 16 vCPUs (Intel Xeon).", "a search for a step's saddles with the learned potential PET-MAD (67 atoms): 1,819 s on 16 vCPUs (Intel Xeon).", "rev-vdW-DF2 search for a saddle and its ends in our DFT code, with the learned potential PET-MAD choosing the steps, 2 runs (67 atoms): 282 to 401 s each on 16 vCPUs (Intel Xeon).", "rev-vdW-DF2 relaxation of a slab in our DFT code (56 atoms): 27 s on 16 vCPUs (AMD EPYC).", "rev-vdW-DF2 single point on a slab in our DFT code, with a search for lower electronic states, 3 runs (56 to 67 atoms): 19 to 624 s each on 16 vCPUs (AMD EPYC, Intel Xeon).", "r²SCAN+rVV10 single point on a slab in our DFT code, with a search for lower electronic states, 2 runs (56 to 67 atoms): 134 to 174 s each on 16 vCPUs (AMD EPYC, Intel Xeon).", "optB88-vdW single point on a slab in our DFT code, with a search for lower electronic states, 2 runs (56 to 67 atoms): 42 to 45 s each on 16 vCPUs (AMD EPYC).", "RPBE single point on a slab in our DFT code, with a search for lower electronic states, 2 runs (56 to 67 atoms): 35 to 65 s each on 16 vCPUs (AMD EPYC, Intel Xeon).", "searches for saddles and their ends with a learned potential, and not DFT (67 atoms): 20 s on one shared H100.", "rev-vdW-DF2 force constants of an adsorbate by finite differences in our DFT code, 2 runs (67 atoms): 419 to 443 s each on 16 vCPUs (AMD EPYC, Intel Xeon)."]}